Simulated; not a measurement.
{"formula": "Sr3Rh4Zn4", "space_group": "I-43m", "property": "relaxed structure and formation energy", "method": {"name": "r²SCAN", "program": "dft", "known_error": "On alloys and other crystals with few anions or none in our tests, it missed measured formation enthalpies by 0.05 eV per atom and volumes by 1.5% on average. Its competing phases and elements may have used any of our builds. Put on one zero, their energies agreed within 0.13 meV per atom in nine of ten, but about one magnetic run in fifty ended in another state."}, "notes": ["A learned potential took the relaxation's first steps, and DFT finished it. No distortion of lower symmetry was looked for, except any that an order of spins or orbitals brings, so the crystal may be unstable against one.", "The hull is built from a list of measured and predicted phases of these elements, in the same method. Most of those were relaxed by a learned potential and then loosely by DFT, which in a few left the potential's cell as it was.", "In our tests the cohesive energies of 22 transition metals missed by 0.4 eV per atom on average, and a compound carries its elements' errors in proportion.", "The formation energy is relative to fcc Sr (ferromagnetic in r²SCAN, unlike the real metal; the moments lower that metal by about 8 meV per Sr atom), fcc Rh and hcp Zn.", "Our list of phases has no other structure of this formula, so none was compared."], "caution": "Some of these results are doubtful; see the notes after them.", "values": {"formation_energy_eV_per_atom": -0.441, "energy_above_hull_meV_per_atom": 0, "cohesive_energy_eV_per_atom": 3.44, "band_gap_eV": 0.0, "states_at_fermi_level_per_eV_per_atom": 0.09, "unenhanced_sommerfeld_coefficient_mJ_per_K2_per_mol_of_atoms": 0.22, "density_g_per_cm3": 6.71, "volume_Å3_per_atom": 21.04, "magnetic_order": "none", "dimensions_of_bonding": 3, "is_polar": false, "nearest_neighbours_Å": {"Rh–Zn": 2.45, "Sr–Zn": 3.18}, "neighbours": {"Sr": "8 Zn (4 at 3.18 and 4 at 3.67 Å), 4 Rh at 3.21 Å and 4 Sr at 3.87 Å", "Rh": "4 Zn (1 at 2.45 and 3 at 2.57 Å), 3 Rh at 2.70 Å and 3 Sr at 3.21 Å", "Zn": "4 Rh (1 at 2.45 and 3 at 2.57 Å) and 6 Sr (3 at 3.18 and 3 at 3.67 Å)"}, "lowest_mixture_of_other_formulas": [{"formula": "SrRhZn", "space_group": "P4/nmm", "share_of_atoms": 0.636, "formation_energy_eV_per_atom": -0.412, "structure_is_by_analogy": true}, {"formula": "Sr2Rh5Zn5", "space_group": "Pmmm", "share_of_atoms": 0.364, "formation_energy_eV_per_atom": -0.435, "structure_is_by_analogy": true}], "energy_above_that_mixture_meV_per_atom": -21}, "structure": {"cell": {"a": 7.736}, "sites": [["Sr", "6b", 0, 0.5, 0.5], ["Rh", "8c", 0.1232, 0.1232, 0.1232], ["Zn", "8c", 0.3061, 0.3061, 0.3061]], "relaxed_in": "r²SCAN", "before_relaxation": {"source": "a calculated one from the Open Quantum Materials Database", "space_group": "I-43m", "cell": {"a": 7.811}, "sites": [["Sr", "6b", 0, 0.5, 0.5], ["Rh", "8c", 0.1232, 0.1232, 0.1232], ["Zn", "8c", 0.3058, 0.3058, 0.3058]]}}, "notes_on_the_results": {"notes": ["The states at the Fermi level are averaged over about 0.1 eV. Its bands overlap so little that this average may be what gives it most of them, so they and the Sommerfeld coefficient are only rough.", "The relaxed crystal is itself among the listed phases, one from OQMD.", "No lower state came from starting with parallel spins.", "It has no gap, as the valence and conduction bands overlap, by at least 0.09 eV.", "Its bands, in r²SCAN, touch or overlap only slightly, and that functional can close a real gap."]}, "run_times": {"relaxation_and_ground_state": ["The learned potential PET-MAD, first guess at the structure, which DFT may not use (11 atoms): 11 s on 4 vCPUs (Intel Xeon).", "r²SCAN single point, 5 runs (11 atoms): from 11 s (6×6×6 k-mesh, light settings) to 22 s (8×8×8 k-mesh) on 4 vCPUs (AMD EPYC), summing to 80 s.", "r²SCAN relaxation (11 atoms, 6×6×6 k-mesh, 4 steps): 19 s on 4 vCPUs (AMD EPYC).", "r²SCAN single point with band energies, 3 runs (11 atoms, 6×6×6 k-mesh): from 16 s (bands at 17 k-points) to 26 s (bands at 50 k-points) on 4 vCPUs (AMD EPYC), summing to 58 s.", "r²SCAN single point with band energies (11 atoms, 6×6×6 k-mesh, bands at 132 k-points): 18 s on 16 vCPUs (AMD EPYC).", "Together these used 16 vCPU-minutes."]}}